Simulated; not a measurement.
{"formula": "Li3OBr", "space_group": "Pm-3m", "property": "refractive index and optical absorption", "method": {"name": "r²SCAN by independent particles, moved to HSE06's gap, without excitons, local fields, phonons or spin–orbit coupling", "program": "dft", "known_error": "In our tests on 54 crystals with direct gaps over 1.2 eV, it missed the refractive index measured below the gap by 3% on average, while Abbe numbers were about a quarter too high, and absorption near the edge was often only half the measured."}, "notes": ["The remaining notes are on the crystal's structure and ground state.", "The gap in r²SCAN is typically 20 to 30% too narrow, by our tests."], "structure": {"cell": {"a": 3.953}, "sites": [["Li", "3c", 0, 0.5, 0.5], ["O", "1b", 0.5, 0.5, 0.5], ["Br", "1a", 0, 0, 0]], "relaxed_in": "r²SCAN", "starting_structure": "a calculated one from the Materials Project"}, "values": {"refractive_index_at_long_wavelengths": 1.81, "electronic_permittivity": 3.27, "refractive_index_at_589_nm": 1.84, "abbe_number": 39, "onset_of_direct_absorption_at_1_per_μm_eV": 5.89, "onset_above_band_gap_eV": 0.01, "onset_of_direct_absorption_at_10_per_μm_eV": 6.53, "direct_absorption_at_589_nm_per_μm": 0, "efficiency_of_an_ideal_solar_cell_0.5_μm_thick_by_direct_absorption_percent": 0.0}, "ground_state": {"method": "r²SCAN", "program": "dft", "energy_above_hull_meV_per_atom": 40, "magnetic_order": "none"}, "notes_on_the_results": {"notes": ["Every transition is moved up by 0.71 eV, which makes the least direct gap 5.88 eV, as in HSE06. That is also its band gap.", "The transition across r²SCAN's least direct gap, at M, is allowed: its Kane energy 2|p|²/m is 2.15 eV, as a mean over polarisations. That is summed over the 2 transitions within about 0.03 eV of the lowest.", "Up to 13 eV, the mean ε₂, smoothed, has peaks of 6.5 at 8.3 eV, 6.1 at 9.5 eV and 4.7 at 11.8 eV.", "The onsets share the error of HSE06's gap. In our tests on crystals other than halides to which it gave 4 to 6 eV, HSE06 missed 14 measured band gaps by 0.4 eV on average, nearly always too narrow, and 28 edges of absorption by as much, either way."]}, "run_times": {"this_property": ["HSE06 single point with band energies (5 atoms, 5×5×5 k-mesh, bands at 1 k-point): 5 s on 16 vCPUs (AMD EPYC).", "r²SCAN single point with independent-particle optics, 2 runs (5 atoms, 256 k-points): 3 s (1 k-point for the optics, 10 empty bands) and 6 s (15 empty bands) on 4 vCPUs (AMD EPYC).", "Together these used 1.9 vCPU-minutes."]}}